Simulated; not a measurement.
{"formula": "Cu2ZnGeSe4", "space_group": "I-42m", "property": "relaxed structure and ground state", "method": {"name": "PBEsol", "program": "dft", "in_general": "The crystal is relaxed with density functional theory in a plane-wave PAW code, using PBEsol, a GGA functional, with spin. DFT starts from a learned potential's guess (PET-MAD or PET-OMat) where that lies near the starting structure, and from the starting structure too where the guess goes far. A few collinear magnetic orders are tried wherever a moment survives, and the relaxation keeps the starting symmetry unless such an order lowers it. All this is at 0 K, for perfectly ordered crystals, without zero-point energy, spin–orbit coupling, a Hubbard U or long-range dispersion forces."}, "values": {"volume_Å3_per_atom": 21.4, "density_g_per_cm3": 5.64, "formation_energy_eV_per_atom": -0.335, "band_gap_eV": 0.0, "magnetic_order": "none"}, "structure": {"cell": {"a": 5.558, "c": 11.081}, "sites": [["Cu", "4d", 0, 0.5, 0.25], ["Zn", "2a", 0, 0, 0], ["Ge", "2b", 0, 0, 0.5], ["Se", "8i", 0.2467, 0.2467, 0.3691]], "relaxed_in": "PBEsol", "starting_structure": "a calculated one from the Materials Project", "before_relaxation": {"space_group": "I-42m", "cell": {"a": 5.653, "c": 11.291}, "sites": [["Cu", "4d", 0, 0.5, 0.25], ["Zn", "2a", 0, 0, 0], ["Ge", "2b", 0, 0, 0.5], ["Se", "8i", 0.2456, 0.2456, 0.3699]]}}, "notes_on_the_results": {"notes": ["Relaxed Cu₂ZnGeSe₄: space group I-42m, 8 atoms in the primitive cell, 21.40 Å³ per atom, 5.64 g/cm³", "Neighbours: Cu has 4 Se at 2.37 Å [CuSe₄ tetrahedron]. Zn has 4 Se at 2.46 Å [ZnSe₄ tetrahedron]. Ge has 4 Se at 2.42 Å [GeSe₄ tetrahedron]. Se has 2 Cu at 2.37 Å, 1 Ge at 2.42 Å and 1 Zn at 2.46 Å. The shortest Cu–Zn distance is 3.92 Å, Cu–Ge 3.92 Å, Cu–Cu 3.93 Å and Zn–Ge 3.93 Å.", "Formation energy: −0.335 eV per atom, from fcc Cu (space group Fm-3m), hcp Zn (space group P6_3/mmc), Ge (space group Fd-3m) and trigonal Se (space group P3_121).", "Magnetism: no moments. No lower state came from starting with parallel spins.", "Band gap (PBEsol): none, or under 0.05 eV, as the valence and conduction bands touch or nearly do. They are at most 0.01 eV apart, and the search goes no further. The density of states at the Fermi level, averaged over about 0.1 eV, is under 0.02 per eV per atom."]}, "run_times": {"this_calculation": ["PBEsol single point, 5 runs (8 atoms): from 9 s (200 k-points, light settings) to 21 s (600 k-points) on 4 vCPUs, summing to 68 s.", "PBEsol relaxation (8 atoms, 245 k-points, 5 steps): 22 s on 4 vCPUs (AMD EPYC).", "PBEsol single point with band energies, 3 runs (8 atoms, 245 k-points): from 9 s (bands at 8 k-points) to 21 s (bands at 114 k-points) on 4 vCPUs (AMD EPYC), summing to 41 s.", "PBEsol single point with band energies (8 atoms, 245 k-points, bands at 392 k-points): 12 s on 16 vCPUs (AMD EPYC).", "Together these used 12 vCPU-minutes."]}}